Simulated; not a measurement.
{"formula": "C9H11NO5S", "space_group": "P2_1", "property": "spin–orbit splittings at the band edges", "method": {"name": "r²SCAN with spin–orbit coupling", "program": "dft", "known_error": "In our tests on 11 semiconductors with no atom heavier than tellurium, r²SCAN's split-off energies were typically 5% under the measured ones (in Carrier and Wei, arXiv:cond-mat/0403409), while its gaps are usually too narrow, and its spin splittings have had only one test against measurement (Sakano et al., arXiv:1205.3005)."}, "notes": ["The bands, and so the gap, were made self-consistent with spin–orbit coupling, with no atom moved.", "Coordinates of k are in the reciprocal axes of the conventional cell.", "The remaining notes are on the crystal's structure and ground state.", "In a crystal of molecules, the gap in r²SCAN+rVV10 was typically 35 to 45% narrower than by G₀W₀ in our tests."], "structure": {"cell": {"a": 5.498, "b": 9.108, "c": 10.271, "beta": 99.01}, "sites": [["C", "2a", 0.0507, 0, 0.4806], ["C", "2a", 0.081, 0.0348, 0.6136], ["C", "2a", 0.0795, 0.5556, 0.817], ["C", "2a", 0.1206, 0.7209, 0.829], ["C", "2a", 0.1757, 0.0182, 0.2551], ["C", "2a", 0.2083, 0.0576, 0.3988], ["C", "2a", 0.2752, 0.126, 0.6666], ["C", "2a", 0.399, 0.1505, 0.4536], ["C", "2a", 0.435, 0.1834, 0.5874], ["H", "2a", -0.0042, 0.5472, 1.0101], ["H", "2a", 0.0431, 0.491, 0.3239], ["H", "2a", 0.0978, 0.4265, 0.5596], ["H", "2a", 0.0723, 0.384, 0.9489], ["H", "2a", 0.2028, 0.9004, 0.2429], ["H", "2a", 0.2249, 0.5058, 0.7708], ["H", "2a", 0.2876, 0.5086, 1.0024], ["H", "2a", 0.3122, 0.0752, 0.207], ["H", "2a", 0.3765, 0.8635, 0.8498], ["H", "2a", 0.4145, 0.7537, 0.37], ["H", "2a", 0.5198, 0.1975, 0.3908], ["O", "2a", 0.0433, 0.3062, 0.158], ["O", "2a", 0.0753, 0.1926, 0.8717], ["O", "2a", 0.3522, 0.7568, 0.827], ["O", "2a", 0.4251, 0.0284, 0.9034], ["O", "2a", 0.4871, 0.2885, 0.8613], ["N", "2a", 0.1088, 0.4951, 0.9532], ["S", "2a", 0.321, 0.1647, 0.8376]], "relaxed_in": "r²SCAN+rVV10", "starting_structure": "a measured one from the Crystallography Open Database"}, "values": {"r²SCAN_gap_without_the_coupling_eV": 4.6, "r²SCAN_gap_with_the_coupling_eV": 4.6, "valence_top_at": "zone-boundary point k = (0, 0, 0.5)", "conduction_bottom_at": "near k = (0.46, 0, −0.46)", "valence_spin_splitting_meV": 0, "valence_spin_splitting_coefficient_α_eV_Å": "under 0.05", "conduction_spin_splitting_meV": 0}, "ground_state": {"method": "r²SCAN+rVV10", "program": "dft", "energy_above_hull_meV_per_atom": 168, "magnetic_order": "none"}, "notes_on_the_results": {"notes": ["Without the coupling, neither edge is a threefold level that lies clear of the other bands, so no split-off energy is given.", "Spins at the valence edge: the band's two branches lie within 1 meV of each other. Near the zone-boundary point k = (0, 0, 0.5) they have no splitting that is linear in k, or one with a coefficient under 0.05 eV Å. The fit gives about 0.005, which is too small to be resolved here.", "Spins at the conduction edge: the band's two branches lie within 1 meV of each other. The edge lies 0.051 Å⁻¹ from the zone-boundary point k = (0.5, 0, −0.5), where time reversal makes them meet, and 3.1 meV lower than the band there. That is more than the splitting, so the edge has been moved by something else, and no linear coefficient describes it."]}, "run_times": {"this_property": ["r²SCAN single point, 2 runs (54 atoms): 7 s (20 k-points) and 56 s (72 k-points) on 16 vCPUs.", "r²SCAN single point with band energies, 3 runs (54 atoms, 20 k-points): from 23 s (bands at 36 k-points) to 47 s (bands at 75 k-points) on 16 vCPUs, summing to 1.9 min.", "r²SCAN+SOC single point with band energies (54 atoms, 20 k-points, with a search for the band edges over many further k-points): 2.4 min on 16 vCPUs (Intel Xeon).", "Together these used 86 vCPU-minutes."]}}